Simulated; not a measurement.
{"formula": "MnGeO3", "space_group": "C2/c", "property": "lattice thermal conductivity", "of": {"temperature_K": 300}, "method": {"name": "the phonons' Boltzmann equation with three-phonon, four-phonon and isotope scattering but none by spins, and wave-like tunnelling between branches, on forces from r²SCAN+U", "program": "The DFT code, phono3py 4.13 and FourPhonon 1.3, with our own scripts for the force constants", "known_error": "In our test of r²SCAN near 300 K on 44 crystals that are bonded in three dimensions, it lay typically 13% above single crystals' measured values and 50% above polycrystals', and one in ten was off by a factor of 2. None of those was a metal or a magnet, or held hydrogen."}, "notes": ["The crystal is taken as perfectly ordered, and any mixing of its elements on one kind of site, as in a solid solution, would usually lower the conductivity, and greatly if their masses differ widely.", "The conductivity is a mean over directions, for the perfect lattice as it is at 0 K, whether or not that survives to this temperature.", "The force constants were fitted to the forces in 70 randomly displaced supercells, with Born charges found by perturbation theory with PBEsol+U, on the crystal as relaxed in that, with a U of 3.9 eV on Mn.", "The forces are those of the antiferromagnetic state that was calculated, at 0 K. Heat that the spins carry is left out, and so is their scattering of phonons. That scattering would lower the lattice's part, above all where the spins are disordered. In our test at 300 K, MnF₂, MnO and MnTe, and NiO and Fe₂O₃ with a U, came out at 0.7 to 1.4 times their measured conductivities, but Cr₂O₃ at 3.4 times.", "The strongest bonds set the cubic forces' share, which says little of a loosely held atom.", "The carriers' medians are weighted by the heat that each mode carries, and that of the free path needn't be the product of the other two. These medians follow whichever modes still carry the heat, so more scattering can raise them.", "Branches are counted from the lowest at each wavevector.", "The phonons' mesh has 350 wavevectors, and a listed mode's share of the heat is that of all its equivalent wavevectors together. The modes nearest Γ also stand for the longer waves that the mesh misses, so their shares, and those of the lowest frequencies, depend on the mesh.", "Tunnelling between branches is in the conductivity, and is left out of the shares of the heat and of the medians.", "An element's sites are numbered in the order in which the structure lists them.", "The heat capacity and the diffusivity too are the vibrations' alone.", "Wavevectors q are in the reciprocal axes of the conventional cell.", "The remaining notes are on the crystal's structure and ground state.", "In our tests on oxides of divalent Mn or Ni, the gap in r²SCAN with a U was mostly too narrow, by up to 1.8 eV.", "r²SCAN+U can choose the wrong magnetic order, or give one to a crystal that really has none."], "values": {"conductivity_W_per_m_K": 5.5, "conductivity_by_axis_W_per_m_K": {"a": 5.0, "b": 4.5, "c": 6.5}, "principal_conductivities_W_per_m_K": [4.4, 4.5, 7.6], "isotopically_pure_conductivity_W_per_m_K": 5.5, "conductivity_in_100_nm_grains_W_per_m_K": 3.8, "conductivity_by_axis_within_one_100_nm_grain_W_per_m_K": {"a": 3.5, "b": 2.9, "c": 4.7}, "frequency_below_which_heat_is_carried_in_100_nm_grains_cm-1": {"50%": 80, "90%": 228}, "percent_of_heat_by_the_lowest_three_branches_in_100_nm_grains": 63, "lattice_thermal_diffusivity_mm2_per_s": 2.1, "isochoric_heat_capacity_MJ_per_m3_K": 2.63, "heat_carriers": {"median_free_path_nm": 34, "median_speed_km_per_s": 3.0, "median_lifetime_ps": 10.0, "percent_of_heat_capacity_that_carries_half_the_heat": 0.66}, "frequency_below_which_heat_is_carried_cm-1": {"50%": 62, "90%": 186}, "percent_of_heat_by_frequency_cm-1": {"0 to 50": 36, "50 to 100": 40, "100 to 150": 10, "150 to 200": 6, "200 to 250": 3, "250 to 300": 2, "over 300": 3}, "percent_of_heat_by_branch": {"1": 21, "2": 31, "3": 23, "4": 4, "5": 2, "6": 1, "7 to 60": 18}, "modes_that_carry_the_most_heat": [{"branch": 2, "at": "q = (0, 1/5, 0)", "equivalent_wavevectors": 2, "frequency_cm-1": 26, "speed_km_per_s": 3.6, "lifetime_ps": 110, "percent_of_heat": 4.8}, {"branch": 3, "at": "q = (1/5, 0, 0)", "equivalent_wavevectors": 2, "frequency_cm-1": 45, "speed_km_per_s": 6.4, "lifetime_ps": 35, "percent_of_heat": 4.3}, {"branch": 3, "at": "q = (0, 0, 1/7)", "equivalent_wavevectors": 2, "frequency_cm-1": 62, "speed_km_per_s": 6.7, "lifetime_ps": 20, "percent_of_heat": 3.9}, {"branch": 3, "at": "q = (0, 1/5, 1/7)", "equivalent_wavevectors": 4, "frequency_cm-1": 75, "speed_km_per_s": 6.0, "lifetime_ps": 14, "percent_of_heat": 3.2}, {"branch": 2, "at": "q = (0, 0, 1/7)", "equivalent_wavevectors": 2, "frequency_cm-1": 32, "speed_km_per_s": 3.5, "lifetime_ps": 50, "percent_of_heat": 2.5}, {"branch": 3, "at": "q = (0, 1/5, 0)", "equivalent_wavevectors": 2, "frequency_cm-1": 40, "speed_km_per_s": 5.4, "lifetime_ps": 25, "percent_of_heat": 2.4}, {"branch": 1, "at": "q = (1/5, 1/5, 0)", "equivalent_wavevectors": 4, "frequency_cm-1": 29, "speed_km_per_s": 2.9, "lifetime_ps": 49, "percent_of_heat": 2.4}, {"branch": 2, "at": "q = (0, 1/5, 1/7)", "equivalent_wavevectors": 4, "frequency_cm-1": 37, "speed_km_per_s": 3.2, "lifetime_ps": 33, "percent_of_heat": 2.2}], "heat_capacity_weighted_anharmonic_linewidth_percent_of_frequency": 2.0, "cubic_forces_at_classical_thermal_displacements_percent_of_harmonic": 16, "four_phonon_percent_of_heat_carrying_phonons_scattering": 6, "tunnelling_percent_of_conductivity": 9}, "structure": {"cell": {"a": 9.942, "b": 9.283, "c": 5.272, "beta": 101.61}, "sites": [["Mn", "4e", 0, 0.0955, 0.25], ["Mn", "4e", 0, 0.7239, 0.25], ["Ge", "8f", 0.2018, 0.4082, 0.2823], ["O", "8f", 0.1194, 0.0918, 0.6421], ["O", "8f", 0.1198, 0.2617, 0.1233], ["O", "8f", 0.1434, 0.4376, 0.5807]], "relaxed_in": "r²SCAN+U (U = 1.7 eV on Mn)", "starting_structure": "a calculated one from the Materials Project"}, "ground_state": {"method": "r²SCAN+U", "program": "dft", "energy_above_hull_meV_per_atom": 0, "magnetic_order": "antiferromagnetic"}, "notes_on_the_results": {"notes": ["The direction of the lowest principal value lies 24° from a.", "The conductivity would be 6% higher without four-phonon scattering, and unchanged in the relaxation-time approximation.", "Our own correction for the longest sound waves, which phono3py's mesh samples poorly, gives 15% of the conductivity.", "The grains' walls are taken to scatter every phonon. The conductivity in grains includes 0.47 W/(m K) of tunnelling, which was calculated again with the walls' scattering added to the modes' widths. The values by axis within one grain include tunnelling.", "Tunnelling isn't calculated again for the mean values without four-phonon scattering and with one isotope of each element, but is held at 0.47 W/(m K).", "By the fitted force constants, the lowest optical mode at Γ is 87 cm⁻¹, with 48% of its kinetic energy on Ge, 36% on Mn (21% on Mn2 and 15% on Mn1) and 16% on O; and the lowest mode of the waves that double the cell, at q = (1/2, 1/2, 0), is 62 cm⁻¹, with 44% of its kinetic energy on Ge, 36% on Mn (18% on Mn2 and 18% on Mn1) and 21% on O. A mode can be low because its atoms are heavy, so these shares needn't show which atom is held most loosely.", "A separate calculation of its harmonic spectrum, by frozen waves, found no imaginary mode at its own wavevectors."]}, "run_times": {"this_property": ["Drawing of randomly displaced supercells: 2 s on 4 vCPUs (AMD EPYC).", "r²SCAN+U single point, 74 runs (spin-polarised): from 18 s (60 atoms, 2×2×2 k-mesh) to 87 s (100 atoms, 12 k-points) on 16 vCPUs (AMD EPYC), summing to 57 min.", "PBEsol+U single point (20 atoms, 40 k-points, spin-polarised): 26 s on 4 vCPUs (AMD EPYC).", "PBEsol+U single point (20 atoms, 144 k-points, spin-polarised): 18 s on 16 vCPUs (AMD EPYC).", "PBEsol+U relaxation (20 atoms, 40 k-points, spin-polarised, 5 steps): 15 s on 16 vCPUs (AMD EPYC).", "PBEsol+U single point with band energies, 3 runs (20 atoms, 144 k-points, spin-polarised): from 16 s (bands at 20 k-points) to 37 s (bands at 97 k-points) on 16 vCPUs (AMD EPYC), summing to 74 s.", "PBEsol+U DFPT permittivity and Born charges with their ground state (20 atoms, 75 k-points, 144-point k-mesh for the field's response in a reduced basis, spin-polarised): 5.9 min on 16 vCPUs (AMD EPYC).", "phono3py and FourPhonon, phonon Boltzmann transport with three-phonon scattering and randomly sampled four-phonon processes, after a fit of force constants to given forces (20 atoms, 350 three-phonon q-points): 5.3 min on 16 vCPUs (AMD EPYC).", "Together these used 19 vCPU-hours."]}}